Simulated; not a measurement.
{"formula": "KSb4O6I", "space_group": "P6/mmm", "property": "spin–orbit splittings at the band edges", "method": {"name": "r²SCAN with spin–orbit coupling", "program": "dft", "known_error": "In our tests on 11 semiconductors with no atom heavier than tellurium, r²SCAN's split-off energies were typically 5% under the measured ones (in Carrier and Wei, arXiv:cond-mat/0403409), while its gaps are usually too narrow, and its spin splittings have had only one test against measurement (Sakano et al., arXiv:1205.3005)."}, "notes": ["The bands, and so the gap, were made self-consistent with spin–orbit coupling, with no atom moved.", "The crystal has an inversion, which with time reversal keeps every level twofold, so no band's spins are split.", "The remaining notes are on the crystal's structure and ground state.", "The gap in r²SCAN is typically 20 to 30% too narrow, by our tests.", "With spin–orbit coupling a gap in r²SCAN is usually too narrow, so it needn't be nearer the real one than the gap without."], "values": {"r²SCAN_gap_without_the_coupling_eV": 2.86, "r²SCAN_gap_with_the_coupling_eV": 2.72, "valence_top_at": "L", "conduction_bottom_at": "Γ", "valence_spin_splitting_meV": 0, "valence_spin_splitting_coefficient_α_eV_Å": 0, "conduction_spin_splitting_meV": 0, "conduction_spin_splitting_coefficient_α_eV_Å": 0}, "structure": {"cell": {"a": 5.771, "c": 9.588}, "sites": [["K", "1a", 0, 0, 0], ["Sb", "4h", "1/3", "2/3", 0.2836], ["O", "6i", 0.5, 0, 0.1732], ["I", "1b", 0, 0, 0.5]], "relaxed_in": "r²SCAN", "starting_structure": "a calculated one from the Alexandria database"}, "ground_state": {"method": "r²SCAN", "program": "dft", "energy_above_hull_meV_per_atom": 45, "magnetic_order": "none"}, "notes_on_the_results": {"notes": ["Without the coupling, the conduction edge at Γ has three levels within 27 meV. With it, the second pair of levels there lies 97 meV higher than the first, and the third 173 meV higher. The closest fit to one threefold level has a split-off energy of 133 meV. That doesn't count as a value, since the fit misses one of the levels by 29 meV.", "Without the coupling, the valence edge isn't a threefold level that lies clear of the other bands, so it gets no split-off energy."]}, "run_times": {"this_property": ["r²SCAN+SOC single point with band energies (12 atoms, 48 k-points, with a search for the band edges over many further k-points): 13 s on 16 vCPUs (Intel Xeon)."]}}